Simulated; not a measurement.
{"material": "amorphous Al₂O₃", "defect": "interstitial Zn", "method": "These results are calculated by density functional theory, in the hybrid HSE06 unless a key names another functional. The film is modelled by 6 periodic cells, with no surface, which were chosen from 8 for a low energy and a wide gap. First the learned potential PET-MAD-S 1.6 quenched them from the melt at about 60 K/ps, with springs to keep hot anions from pairing. r²SCAN then aged each by keeping whichever of over 100 local disturbances lowered it, and r²SCAN+rVV10 relaxed it to zero stress. Plain r²SCAN then relaxed its atoms once more. Each site is a random hollow of a cell. The film only relaxes about the defect, and isn't melted or annealed with it, so an impurity that was there during growth may be bonded otherwise. The search can move the defect by a bond or more, and to another place at each charge. Our plane-wave PAW DFT code relaxed each charge at fixed volume and spin, first in r²SCAN (500 eV) from distorted starts and from the neighbouring charges' structures, and then in HSE06 (450 eV) from the best of those, at the k-point (¼, ¼, ¼), with Γ too for the band edges. Spin–orbit coupling and zero-point motion are left out. Charged cells have Kumagai and Oba's correction, and vertical levels that of Gake et al., both in our own code, with the film's dielectric constants from perturbation theory in r²SCAN, at Γ in one to three of its cells.", "known_error": "In our tests, mostly on vacancies, H and main-group guests in oxides and nitrides, a site's thermodynamic level in HSE06 moved by 0.05 eV in VASP at the same structures (root mean square), by 0.2 in a cell four times as large, and by 0.2 with 60% more starts, which moved a mean of six sites by 0.1. Most hardly moved, and a few by 1 eV or more. Those starts moved HSE06's vertical levels by 0.4 eV, and formation energies in both HSE06 and r²SCAN by 0.2, apart from two sites in Si₃N₄. Where we compared them, HSE06's gaps of such cells lay from about 1.5 eV under measured ones (SiO₂ and AlN) to about 1 over (Nb₂O₅), so whether a level near an edge is in a real film's gap isn't settled.", "check_against_measurements": "In HSE06, eleven vertical levels in amorphous oxides were 0.9 eV from measured absorption, photoemission and detrapping energies (root mean square), which misses our bar of 0.6, though an absorption also has the attraction that these leave out. The error in a change was 1.2 eV, against 2.1 for predicting none. HSE06's thermodynamic levels in two silicate glasses failed against redox potentials in melts: under 80% of pairs were in order, and changes were worse than predicting none. A melt compensates each charge and these cells don't, and the errors follow the defect's charge, by about 1 eV for each unit.", "definitions": "A level is the Fermi level at which two relaxed charges are equal in energy, whatever barrier lies between them. A vertical level keeps the atoms of its first charge, and has no attraction between electron and hole. Each method's edges are its own highest filled and lowest empty levels of the same cell with nothing added. They can be tail states, and they and the film's own traps can lie on the miscoordinated atoms that a fast quench leaves. U is the level at which a charge gains an electron less that at which it loses one. It is given only at sites where every carrier is on or beside the defect, and the spin on the Zn changes in both steps with no bond between anions made or broken, so its mean needn't be the difference of the mean levels. A carrier counts as spread if under about half of it lies in a sphere of 15 atoms' volume. So small a cell can't hold a shallow, hydrogen-like state. A state with no unpaired electron is spin-restricted. Each method has its own state of each charge, which is the lowest that it found, except that one with a spread carrier has to be 0.7 eV lower to count, and one with a carrier trapped elsewhere 0.5 eV. Charges that weren't tried can be lower, as the film itself can trap further carriers. A bond is any contact within 0.45 Å of the covalent radii's sum that no third atom bridges at over 80°. Formation energies have the Fermi level at the method's own valence edge, and exchange atoms with hcp Zn. They leave out what the glass itself gained, where undoing the defect shows a gain. If the Zn held all the change, its formal valence would be the charge. An atom's spin or share is that in its Voronoi cell.", "charges_tried": ["+2", "+1", "0"], "site": "3 of 6", "place_angstrom": [8.49, 9.86, 2.24], "the_host_cells_atoms_by_number_of_bonds_in_r2scan": {"Al": {"4": 24, "5": 19, "6": 1}, "O": {"2": 4, "3": 59, "4": 3}}, "structure_before_relaxing_made_from_the_r2scan_host": {"lattice_angstrom": [[10.36, -0.039, 0.271], [-0.034, 10.699, -0.003], [0.277, 0.0, 10.578]], "positions_angstrom": {"Al1": [6.64, 3.49, 2.89], "Al2": [4.87, 0.6, 7.61], "Al3": [2.27, 4.06, 1.76], "Al4": [3.29, 3.56, 9.6], "Al5": [0.26, 8.84, 6.88], "Al6": [3.86, 2.22, 3.16], "Al7": [3.17, 7.87, 3.93], "Al8": [5.97, -0.2, 2.23], "Al9": [10.06, 8.43, 10.14], "Al10": [8.07, 2.17, 9.55], "Al11": [4.71, -0.04, 4.65], "Al12": [8.14, 10.13, 8.16], "Al13": [0.46, 6.26, 5.13], "Al14": [3.46, 5.35, 4.43], "Al15": [5.37, 5.02, 0.51], "Al16": [1.55, 4.8, 7.58], "Al17": [7.13, 4.72, 5.48], "Al18": [10.1, 0.79, 10.67], "Al19": [1.89, 7.46, 0.78], "Al20": [8.29, 7.27, 4.02], "Al21": [7.85, 9.95, 4.78], "Al22": [5.95, 6.98, 3.01], "Al23": [2.87, 0.37, 9.79], "Al24": [0.23, 5.87, 2.11], "Al25": [1.54, 1.74, 7.71], "Al26": [4.91, 2.13, 0.48], "Al27": [2.73, 7.64, 8.69], "Al28": [7.89, 6.03, 0.9], "Al29": [6.01, 8.45, 6.64], "Al30": [8.56, 1.35, 2.71], "Al31": [9.77, 3.57, 4.16], "Al32": [2.48, 9.98, 6.29], "Al33": [5.62, 10.11, 9.77], "Al34": [0.95, 1.42, 2.79], "Al35": [4.57, 7.96, 0.97], "Al36": [2.71, 10.08, 2.18], "Al37": [9.54, 3.67, 7.27], "Al38": [4.51, 5.61, 7.4], "Al39": [10.14, 9.27, 2.44], "Al40": [4.81, 3.06, 5.75], "Al41": [7.15, 7.49, 9.43], "Al42": [9.93, 0.85, 5.75], "Al43": [10.46, 4.06, 10.46], "Al44": [6.22, 3.58, 8.28], "O45": [9.73, 6.1, 3.99], "O46": [8.01, 3.18, 8.09], "O47": [0.76, 10.31, 5.93], "O48": [9.71, 9.16, 8.56], "O49": [5.12, 10.07, 6.33], "O50": [7.03, 6.0, 4.34], "O51": [5.39, 2.39, 2.24], "O52": [5.5, 8.72, 2.36], "O53": [8.98, 8.91, 3.73], "O54": [2.1, 6.56, 4.51], "O55": [1.24, 0.91, 9.28], "O56": [1.8, 3.81, 10.6], "O57": [6.08, 3.57, 4.6], "O58": [1.96, 5.85, 1.54], "O59": [8.75, 4.0, 5.64], "O60": [3.99, 3.88, 0.65], "O61": [2.33, 10.07, 0.54], "O62": [8.89, 0.64, 4.27], "O63": [9.52, 5.29, 1.0], "O64": [4.83, 7.33, 7.3], "O65": [8.72, 0.54, 9.47], "O66": [9.81, 9.76, 0.74], "O67": [3.24, 9.4, 4.8], "O68": [7.5, 0.5, 1.72], "O69": [6.82, 5.84, 10.0], "O70": [4.52, 6.76, 4.11], "O71": [0.61, 4.18, 2.72], "O72": [6.48, 0.24, 8.48], "O73": [6.27, 4.9, 6.99], "O74": [6.35, -0.06, 4.04], "O75": [3.4, 4.04, 3.31], "O76": [10.36, 2.04, 7.15], "O77": [5.26, 6.37, 12.15], "O78": [8.5, 10.51, 6.46], "O79": [2.94, 0.8, 7.09], "O80": [3.82, 1.87, 9.85], "O81": [7.62, 7.09, 2.31], "O82": [2.41, 2.12, 2.14], "O83": [4.13, 1.72, 4.85], "O84": [1.13, 10.33, 2.92], "O85": [2.72, 6.01, 7.96], "O86": [10.08, 7.45, 6.29], "O87": [6.79, 4.61, 1.56], "O88": [3.88, 4.59, 5.97], "O89": [6.04, 8.53, 10.32], "O90": [5.19, 0.34, 0.63], "O91": [4.09, 0.24, 2.92], "O92": [7.08, 8.35, 5.21], "O93": [0.41, 2.14, 4.32], "O94": [2.04, 8.68, 7.39], "O95": [2.98, 8.29, 2.2], "O96": [10.09, 1.34, 1.84], "O97": [8.33, 3.04, 3.17], "O98": [6.45, 2.78, 9.97], "O99": [4.09, 10.17, 8.88], "O100": [7.21, 8.49, 7.98], "O101": [10.36, 4.52, 8.72], "O102": [8.67, 7.4, 10.3], "O103": [3.35, 7.56, -0.3], "O104": [0.7, 4.76, 6.04], "O105": [5.34, 2.32, 7.24], "O106": [2.33, 3.29, 8.04], "O107": [1.25, 7.65, 9.76], "O108": [4.68, 4.48, 8.83], "O109": [9.48, 2.62, 10.47], "O110": [10.73, 7.66, 2.03], "Zn111": [8.49, 9.86, 2.24]}}, "gap_in_hse06_ev": 5.53, "gap_in_r2scan_ev": 4.41, "levels": [{"charges": "+2/+1", "above_valence_edge_in_hse06_ev": 4.27, "below_conduction_edge_in_hse06_ev": 1.26, "above_valence_edge_in_r2scan_ev": 3.37}, {"charges": "+1/0", "above_valence_edge_in_hse06_ev": 3.44, "below_conduction_edge_in_hse06_ev": 2.09, "above_valence_edge_in_r2scan_ev": 2.54}, {"charges": "+2/0", "above_valence_edge_in_hse06_ev": 3.85, "below_conduction_edge_in_hse06_ev": 1.67, "above_valence_edge_in_r2scan_ev": 2.96}], "vertical_levels": [{"from_charge": "+1", "to_charge": "+2", "above_valence_edge_in_hse06_ev": 1.2, "below_conduction_edge_in_hse06_ev": 4.32}, {"from_charge": "+1", "to_charge": "0", "above_valence_edge_in_hse06_ev": 4.82, "below_conduction_edge_in_hse06_ev": 0.7}, {"from_charge": "0", "to_charge": "+1", "above_valence_edge_in_hse06_ev": 1.91, "below_conduction_edge_in_hse06_ev": 3.61}], "u_by_charge_in_hse06_ev": {"+1": -0.83}, "states_in_hse06": [{"charge": "+2", "unpaired_electrons": 0, "lowest_of_the_charges_tried_at_fermi_levels": "below 3.85 eV", "formation_energy_in_r2scan_ev": -4.13, "correction_included_in_hse06_ev": 1.26, "bonds_of_the_added_Zn": "O at 1.93, O at 2.00, O at 2.24, O at 2.27 Å", "unpaired_electrons_tried_in_either_method": [0], "starts": {"HSE06": 1, "r²SCAN": 8}, "largest_force_ev_per_angstrom": 0.013, "relaxed_positions_of_atoms_that_moved_over_0.15_angstrom": {"Al8": [5.78, -0.04, 2.34], "Al20": [8.52, 7.39, 4.54], "O50": [7.19, 6.15, 4.39], "O66": [9.66, 9.64, 0.75], "O68": [7.47, 0.2, 1.8], "O81": [7.58, 7.12, 2.11], "O86": [9.88, 7.54, 5.98], "O89": [6.18, 8.58, 10.45], "O92": [7.1, 8.44, 5.36], "O94": [1.95, 8.57, 7.28], "Zn111": [7.66, 8.94, 1.48]}}, {"charge": "+1", "unpaired_electrons": 1, "carriers": "on or beside the defect", "formation_energy_in_r2scan_ev": -0.76, "correction_included_in_hse06_ev": 0.44, "bonds_of_the_added_Zn": "O at 1.98, O at 2.08, Al at 2.66 Å", "atoms_with_most_spin": [{"atom": "Zn111", "spin": 0.48}, {"atom": "Al8", "spin": 0.15, "from_the_added_atom_angstrom": 2.7, "bonds": "O at 1.81, O at 1.81, O at 1.85, O at 1.93, O at 1.95, Zn at 2.66 Å"}], "other_minima": [{"uncorrected_energy_over_this_in_hse06_ev": 0.13, "unpaired_electrons": 1}], "unpaired_electrons_tried_in_either_method": [1], "starts": {"HSE06": 2, "r²SCAN": 13}, "largest_force_ev_per_angstrom": 0.036, "relaxed_positions_of_atoms_that_moved_over_0.15_angstrom": {"Al1": [6.82, 3.27, 2.82], "Al6": [3.73, 2.34, 3.25], "Al7": [3.59, 7.85, 3.8], "Al8": [5.94, 0.6, 2.3], "Al10": [7.93, 2.16, 9.79], "Al13": [0.58, 6.49, 5.01], "Al14": [3.15, 5.29, 4.54], "Al15": [5.44, 4.84, 0.43], "Al16": [1.59, 4.73, 7.29], "Al17": [7.24, 4.57, 5.44], "Al22": [5.88, 6.48, 3.06], "Al26": [4.7, 2.21, 0.48], "Al30": [8.81, 1.71, 2.94], "Al31": [10.09, 3.79, 4.44], "Al35": [4.46, 7.77, 1.06], "Al37": [9.37, 3.46, 7.48], "Al43": [10.48, 4.13, 10.33], "O46": [7.88, 3.01, 8.22], "O51": [5.2, 2.41, 2.28], "O52": [5.27, 8.25, 2.78], "O53": [8.86, 8.93, 3.6], "O54": [2.17, 6.83, 4.39], "O57": [6.18, 3.42, 4.55], "O59": [8.91, 4.08, 5.89], "O65": [8.62, 0.54, 9.69], "O68": [7.38, 1.65, 2.01], "O70": [4.51, 6.38, 4.19], "O73": [6.23, 4.7, 6.89], "O75": [3.25, 4.06, 3.33], "O77": [5.23, 6.17, 12.07], "O89": [6.03, 8.55, 10.58], "O90": [5.32, 0.52, 0.61], "O97": [8.56, 3.35, 3.48], "O98": [6.34, 2.97, 10.12], "O100": [7.14, 8.57, 8.13], "O101": [10.39, 4.52, 8.51], "O102": [8.61, 7.52, 10.43], "O104": [1.08, 4.84, 5.57], "Zn111": [7.05, 8.92, 1.94]}}, {"charge": "0", "unpaired_electrons": 0, "carriers": "on or beside the defect", "lowest_of_the_charges_tried_at_fermi_levels": "above 3.85 eV", "formation_energy_in_r2scan_ev": 1.79, "bonds_of_the_added_Zn": "O at 2.05, Al at 2.42 Å", "unpaired_electrons_tried_in_either_method": [0, 2], "starts": {"HSE06": 1, "r²SCAN": 19}, "largest_force_ev_per_angstrom": 0.02, "relaxed_positions_of_atoms_that_moved_over_0.15_angstrom": {"Al1": [6.78, 3.26, 2.81], "Al6": [3.75, 2.31, 3.22], "Al7": [3.58, 7.84, 3.79], "Al8": [6.08, 0.43, 2.23], "Al10": [7.92, 2.16, 9.81], "Al13": [0.57, 6.48, 5.01], "Al14": [3.13, 5.28, 4.54], "Al15": [5.45, 4.85, 0.45], "Al16": [1.58, 4.74, 7.29], "Al17": [7.22, 4.57, 5.43], "Al22": [5.86, 6.55, 3.09], "Al26": [4.69, 2.23, 0.5], "Al30": [8.79, 1.71, 2.91], "Al31": [10.06, 3.78, 4.43], "Al35": [4.44, 7.78, 1.08], "Al37": [9.35, 3.45, 7.48], "Al43": [10.46, 4.15, 10.33], "O46": [7.86, 3.0, 8.24], "O51": [5.19, 2.46, 2.25], "O52": [5.17, 8.24, 2.82], "O54": [2.15, 6.82, 4.38], "O57": [6.16, 3.43, 4.55], "O59": [8.89, 4.08, 5.89], "O65": [8.62, 0.55, 9.68], "O68": [7.37, 1.7, 1.95], "O70": [4.49, 6.36, 4.22], "O73": [6.24, 4.71, 6.9], "O74": [6.41, 0.13, 4.07], "O75": [3.22, 4.04, 3.34], "O77": [5.23, 6.18, 12.09], "O89": [5.94, 8.51, 10.5], "O90": [5.29, 0.55, 0.58], "O97": [8.54, 3.34, 3.49], "O98": [6.33, 2.99, 10.11], "O101": [10.37, 4.52, 8.5], "O102": [8.58, 7.55, 10.43], "O104": [1.08, 4.83, 5.56], "Zn111": [7.2, 9.04, 1.79]}}]}